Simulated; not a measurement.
{"formula": "FePt3Cu", "space_group": "C2/c", "property": "plasma frequency and Fermi velocity", "method": {"name": "r²SCAN", "program": "The DFT code and BoltzTraP2 26.3.1", "known_error": "In our tests on 28 metals, its plasma frequencies missed the measured ones by 13% in the median and were mostly too high, most of all in the magnets Fe and FeSn, at 1.7 and 2.6 times the measured."}, "notes": ["BoltzTraP2 interpolated the bands from 3306 irreducible k-points. The sums over the Fermi surface are at 300 K, without spin–orbit coupling. The plasma frequency is Drude's, unscreened. All electrons are taken to have one mean free path λ, which isn't calculated. Correlations that make electrons heavier are left out.", "These are the figures of the magnetic order that is given, and can change much with that order.", "The remaining notes are on the crystal's structure and ground state.", "r²SCAN puts the magnetic metals Cr, Fe and Co too low in energy beside many of their compounds, so one that has been made can seem unstable, most of all where that element is among its competing phases.", "r²SCAN can give a metal moments that are too large, or that the real one lacks, and can choose the wrong order."], "structure": {"cell": {"a": 4.574, "b": 14.027, "c": 4.569, "beta": 105.81}, "sites": [["Fe", "4e", 0, 0.1504, 0.25], ["Pt", "4e", 0, 0.5562, 0.25], ["Pt", "4e", 0, 0.7491, 0.25], ["Pt", "4e", 0, 0.9426, 0.25], ["Cu", "4e", 0, 0.3491, 0.25]], "relaxed_in": "r²SCAN", "starting_structure": "a calculated one from the Alexandria database"}, "values": {"plasma_frequency_eV": 4.8, "rms_fermi_velocity_1e5_m_per_s": 4.45, "resistivity_times_mean_free_path_1e-16_ohm_m2": 12.1, "lowest_plasma_frequency_eV": 3.74, "highest_plasma_frequency_eV": 5.51, "resistivity_times_mean_free_path_along_best_axis_1e-16_ohm_m2": 9.19, "resistivity_times_mean_free_path_along_worst_axis_1e-16_ohm_m2": 20.1, "spin_polarisation_of_current_percent": 53}, "ground_state": {"method": "r²SCAN", "program": "dft", "energy_above_hull_meV_per_atom": 52, "magnetic_order": "ferromagnetic"}, "notes_on_the_results": {"notes": ["The plasma frequency is 5.51 eV at 9° from [101], 4.97 at 9° from [10−1] and 3.74 along b, with a root mean square of 4.80.", "The resistivity times λ is 9.19 × 10⁻¹⁶ Ω m² at 14° from [101], 11.1 at 14° from [10−1] and 20.1 along b, with a harmonic mean of 12.1.", "The mean plasma frequency is 4.19 eV for the majority spin and 2.33 eV for the minority spin, which add in squares. In these sums the two spins have 0.19 and 0.44 states per eV and atom, with root-mean-square velocities of 7.05 and 2.59 × 10⁵ m/s. With one relaxation time, the current's spin polarisation is 53%, in favour of the majority spin."]}, "run_times": {"this_property": ["r²SCAN single point with band energies, 19 runs (10 atoms, 756 k-points, spin-polarised): from 23 s (bands at 294 k-points) to 93 s (bands at 367 k-points) on 16 vCPUs, summing to 17 min.", "BoltzTraP2, band interpolation and Boltzmann transport, 3 runs (10 atoms): from 21 s (15 bands, 180 irreducible k-points) to 28 s (17 bands, 453 irreducible k-points) on 4 vCPUs (Intel Xeon), summing to 74 s.", "BoltzTraP2, band interpolation and Boltzmann transport (10 atoms, 17 bands, 3,306 irreducible k-points): 51 s on 32 vCPUs (Intel Xeon).", "Together these used 5.1 vCPU-hours."]}}